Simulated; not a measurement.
{"formula": "Na2CaCuBr5", "space_group": "Cmc2_1", "property": "refractive index and optical absorption", "method": {"name": "r²SCAN+rVV10 by independent particles, moved to HSE06's gap, without excitons, local fields, phonons or spin–orbit coupling", "program": "dft", "known_error": "In our tests on 54 crystals with direct gaps over 1.2 eV, it missed the refractive index measured below the gap by 3% on average, while Abbe numbers were about a quarter too high, and absorption near the edge was often only half the measured."}, "notes": ["The onsets share the error of HSE06's gap. In our tests on 80 compounds of Cu or Ag, HSE06 missed the measured gap by 0.35 eV on average, and was usually too narrow.", "The remaining notes are on the crystal's structure and ground state.", "r²SCAN binds monovalent Cu in halides too weakly against divalent Cu and the metal, by 0.3 to 0.5 eV for each Cu atom in our tests against measurement. So it makes the real CuCl, CuBr and CuI unstable, and halides with less Cu too stable.", "r²SCAN+rVV10 puts Cu's and Ag's filled d levels too high, so such a compound's gap is typically 1 to 2 eV too narrow, and can close."], "structure": {"cell": {"a": 4.077, "b": 18.176, "c": 12.904}, "sites": [["Na", "4a", 0, 0.0955, 0], ["Na", "4a", 0, 0.1117, 0.3303], ["Ca", "4a", 0, 0.1993, 0.6403], ["Cu", "4a", 0, 0.4367, 0.2417], ["Br", "4a", 0, 0.041, 0.6433], ["Br", "4a", 0, 0.3059, 0.2978], ["Br", "4a", 0, 0.2974, 0.9853], ["Br", "4a", 0, 0.357, 0.6573], ["Br", "4a", 0, 0.5022, 0.4037]], "relaxed_in": "r²SCAN+rVV10", "starting_structure": "a calculated one from the Alexandria database"}, "values": {"refractive_index_at_long_wavelengths": 1.81, "electronic_permittivity": 3.26, "refractive_index_at_589_nm": 1.84, "refractive_index_at_589_nm_by_polarisation": {"along a": 1.85, "along b": 1.84, "along c": 1.84}, "birefringence_at_long_wavelengths": 0.014, "birefringence_at_589_nm": 0.017, "abbe_number": 31, "onset_of_direct_absorption_at_1_per_μm_eV": 3.88, "onset_above_band_gap_eV": 0.24, "onset_of_direct_absorption_at_10_per_μm_eV": 5.3, "direct_absorption_at_589_nm_per_μm": 0, "efficiency_of_an_ideal_solar_cell_0.5_μm_thick_by_direct_absorption_percent": 0.4}, "ground_state": {"method": "r²SCAN+rVV10", "program": "dft", "energy_above_hull_meV_per_atom": 39, "magnetic_order": "none"}, "notes_on_the_results": {"notes": ["Every transition is moved up by 1.11 eV, which makes the least direct gap 3.64 eV, as in HSE06. That is also its band gap.", "The transition across r²SCAN+rVV10's least direct gap, at Γ, is weak: its Kane energy 2|p|²/m is 0.51 eV, as a mean over polarisations (1.5 along a, 0.00 along b and 0.00 along c). The first transition at that point whose mean Kane energy is 1 eV or more lies 1.40 eV higher.", "Some polarisation reaches 1 per μm at 3.70 eV, and at 4.08 eV all of them do, a spread of 0.39 eV. By axis, it is first reached at 3.70 eV along a, 4.08 eV along b and 3.82 eV along c.", "Up to 11 eV, the mean ε₂, smoothed by 0.1 eV, has peaks of 1.3 at 5.5 eV and 6.0 at 9.1 eV."]}, "run_times": {"this_property": ["HSE06 single point with band energies (18 atoms, 20 k-points, bands at 2 k-points): 37 s on 16 vCPUs (Intel Xeon).", "r²SCAN+rVV10 single point with independent-particle optics (18 atoms, 40 k-points, 20-point k-mesh for the optics, 178 bands, k·p interpolation between the k-points): 3.0 min on 4 vCPUs (Intel Xeon).", "r²SCAN+rVV10 single point with independent-particle optics (18 atoms, 40 k-points, 1 k-point for the optics, 48 empty bands): 1.7 min on 4 vCPUs (Intel Xeon).", "Together these used 29 vCPU-minutes."]}}